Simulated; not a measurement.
{"material": "amorphous Ni₅₀Ti₂₈B₂₂", "nominal_atomic_percent": {"B": 22.0, "Ni": 50.0, "Ti": 28.0}, "how_its_cells_were_made": "The learned potential PET-MAD-S 1.6 cooled 6 melts of about 100 atoms (starting temperature 2700 to 3000 K) at 75 to 83 K/ps, with its pressure corrected to DFT's, to 45% of their starting temperature, and then to 300 K in a few ps. VASP, in r²SCAN at one k-point, without spin, then relaxed each glass's atoms and volume at 0 K. So fast a quench leaves more disorder than a real glass has, and the composition may really crystallise or unmix.", "cell": "Number 4 of 5. One cell's values scatter about the glass's.", "atoms_in_the_cell": {"B": 22, "Ni": 50, "Ti": 28}, "structure": {"method": "A learned potential's quench, relaxed in r²SCAN by VASP.", "cubic_cell_side_angstrom": 10.337, "positions_angstrom": {"B": [[9.79, 9.06, 3.68], [3.62, 7.1, 7.54], [8.96, 8.93, 2.1], [2.02, 0.56, 7.02], [6.05, 4.19, 1.98], [6.62, 1.73, 4.14], [2.32, 10.1, 1.87], [10.06, 3.92, 4.18], [5.13, 2.09, 8.96], [1.94, 8.12, 4.33], [10.19, 0.92, 9.66], [5.85, 0.63, 2.98], [9.39, 5.48, 4.62], [9.04, 8.63, 7.72], [3.21, 4.63, 4.5], [6.47, 4.43, 6.46], [7.62, 7.39, 7.23], [1.99, 6.29, 8.02], [6.03, 8.99, 0.19], [3.91, 2.99, 8.25], [4.21, 6.71, 2.35], [0.71, 3.22, 5.56]], "Ni": [[5.17, 2.53, 2.65], [1.0, 4.5, 7.23], [5.27, 5.55, 0.72], [0.19, 7.25, 4.51], [7.9, 5.0, 2.13], [9.28, 6.8, 1.06], [7.78, 1.55, 5.9], [0.61, 7.8, 8.36], [6.02, 6.14, 3.09], [2.25, 3.84, 9.01], [4.53, 7.86, 0.73], [4.77, 8.57, 6.7], [3.55, 5.86, 9.27], [6.35, 8.03, 5.0], [2.0, 7.26, 6.21], [5.55, 6.26, 6.75], [7.25, 9.86, 1.55], [8.71, 2.15, 10.1], [8.76, 6.9, 9.07], [1.8, 4.24, 1.28], [7.55, 5.98, 5.42], [5.49, 0.22, 4.97], [3.62, 0.67, 3.23], [4.21, 0.64, 7.29], [2.67, 9.07, 7.64], [3.98, 4.69, 2.68], [2.58, 2.55, 6.87], [7.29, 8.76, 8.92], [9.13, 3.93, 6.12], [4.79, 9.47, 9.02], [0.69, 2.63, 10.16], [8.65, 8.27, 5.66], [1.32, 10.01, 3.6], [1.28, 5.09, 5.03], [9.52, 4.2, 8.74], [2.32, 1.72, 1.37], [10.31, 5.48, 2.8], [3.16, 8.52, 2.75], [0.67, 10.1, 8.31], [1.33, 10.06, 0.23], [5.49, 4.29, 8.49], [2.24, 6.29, 3.34], [7.04, 7.41, 0.91], [1.55, 1.35, 5.23], [2.68, 6.36, 1.09], [6.26, 2.91, 0.2], [8.71, 0.41, 8.13], [3.8, 2.63, 4.66], [5.23, 4.6, 4.89], [7.6, 5.36, 7.75]], "Ti": [[7.53, 2.87, 8.04], [0.6, 5.7, 9.99], [1.77, 3.07, 3.4], [0.79, 7.99, 1.98], [9.82, 3.42, 1.79], [7.78, 10.03, 3.99], [5.55, 8.65, 2.89], [9.85, 6.32, 6.88], [3.23, 9.76, 5.27], [9.67, 1.72, 4.26], [3.47, 4.85, 6.83], [7.53, 3.82, 4.2], [3.95, 3.46, 0.37], [7.54, 1.94, 2.06], [2.58, 8.14, 9.79], [8.3, 7.18, 3.35], [4.07, 6.87, 4.78], [6.8, 0.68, 9.66], [0.12, 2.11, 7.54], [9.36, 9.03, 10.16], [4.53, 0.36, 0.98], [10.08, 0.57, 1.81], [6.89, 9.74, 6.84], [5.72, 6.99, 8.98], [0.43, 9.39, 5.98], [2.71, 1.2, 9.14], [5.41, 2.43, 6.35], [7.68, 4.91, 10.21]]}}, "density": {"method": "The volume that VASP's r²SCAN gave after the learned potential's quench.", "known_error": "Against 31 measured amorphous metals it was 3% high on average, and its root-mean-square error in a change was 9%.", "g_per_cm3": 6.78}, "resistivity": {"method": "Calculated by the Kubo–Greenwood formula, in r²SCAN without spin, by our plane-wave PAW DFT code, at 500 eV on a shifted 3×3×3 mesh. The formula's delta function is broadened to a half-width of 0.1 eV at 1/e of its height. The conductivity is averaged over the axes. The structure is VASP's relaxed one, with no thermal motion, so the temperature enters only by the Fermi function. Spin–orbit coupling, localisation beyond the cell, and a real sample's impurities, voids and surfaces are left out.", "known_error": "It narrowly missed our bar on 93 measured amorphous metals with under 40% of Mn, Fe and Co. It was about 10% low on average, and the root-mean-square error of the logarithm was 26% (32% among films), against 53% for one constant. By a split made afterwards, the 71 that are based on transition metals give 21% against 28%, with 83% of clearly different pairs in the right order, where our bar is 85%. All ten that measure over 300 µΩ cm came out at 0.4 to 0.7 of that. Only one of the 93 held nitrogen, and none was a boride or phosphide of an early transition metal.", "cautions": ["Some of these results are doubtful; see the notes after them."], "at_300_k_microohm_cm": 219.0, "at_other_broadenings_microohm_cm": {"0.05 eV": 232.0, "0.2 eV": 207.0, "0.4 eV": 190.0}, "notes_on_the_results": {"cautions": ["In this cell, the program found no broadening at which the conductivity is level at 300 K.", "The ten checked alloys that were calculated at over 200 µΩ cm came out at 0.5 to 1.4 of their measured values, and mostly too low."]}}, "density_of_states": {"method": "Our sums over the same levels, in r²SCAN without spin, by our plane-wave PAW DFT code, each broadened by exp(−x²/s²) with s = 0.15 eV, and counting both spins.", "known_error": "It wasn't checked against measurements. A measured Sommerfeld coefficient is larger than the bare one, by the electrons' coupling to vibrations and spins.", "at_the_fermi_level_per_ev_and_atom": 0.6}, "run_times": ["r²SCAN ground state and Kubo–Greenwood sums in our DFT code (100 atoms): 150 s on 16 vCPUs (AMD EPYC)."]}